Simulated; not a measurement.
{"formula": "Li5H4F", "space_group": "R-3m", "property": "effective masses", "method": {"name": "r²SCAN without spin–orbit coupling or phonons, as the bare bands' conductivity masses, averaged over each edge's carriers at 300 K", "program": "The DFT code and BoltzTraP2 26.3.1", "known_error": "In our tests against HSE06 with spin–orbit coupling, r²SCAN's mean masses were 8% off for the electrons of 12 semiconductors and 13% off for the holes of nine, which were mostly too light."}, "notes": ["A carrier's mass is the harmonic mean over directions.", "The distance to the next band is the least at one k-point, among the states within 0.1 eV of the edge.", "Coordinates of k are in the reciprocal axes of the conventional cell.", "The remaining notes are on the crystal's structure and ground state.", "The gap in r²SCAN is typically 20 to 30% too narrow, by our tests."], "structure": {"cell": {"a": 2.828, "c": 34.766}, "sites": [["Li", "3a", 0, 0, 0], ["Li", "6c", 0, 0, 0.1997], ["Li", "6c", 0, 0, 0.3998], ["H", "6c", 0, 0, 0.0997], ["H", "6c", 0, 0, 0.3001], ["F", "3b", 0, 0, 0.5]], "relaxed_in": "r²SCAN", "starting_structure": "a calculated one from the Alexandria database"}, "values": {"electron_mass_mₑ": 0.5, "electron_masses_by_direction_mₑ": {"in the ab plane": 0.45, "along c": 0.63}, "electron_density_of_states_mass_mₑ": 1.3, "effective_density_of_conduction_states_at_300_K_per_cm3": 3.8e+19, "conduction_bottom_at": "zone-boundary point k = (0.5, 0, 0.5)", "distance_to_the_next_conduction_band_eV": 1.24, "hole_mass_mₑ": 1.2, "hole_masses_by_direction_mₑ": {"in the ab plane": 1.1, "along c": 1.3}, "hole_density_of_states_mass_mₑ": 4.9, "effective_density_of_valence_states_at_300_K_per_cm3": 2.7e+20, "valence_top_at": "zone-boundary point k = (0.5, 0, 0.5)", "distance_to_the_next_valence_band_eV": 0.67}, "ground_state": {"method": "r²SCAN", "program": "dft", "energy_above_hull_meV_per_atom": 7, "magnetic_order": "none"}, "run_times": {"this_property": ["r²SCAN single point with band energies, 4 runs (10 atoms, 128 k-points): from 3 s (bands at 72 k-points) to 5 s (bands at 261 k-points) on 4 vCPUs (AMD EPYC), summing to 15 s.", "r²SCAN single point with band energies, 2 runs (10 atoms, 128 k-points, bands at 320 k-points): 4 to 6 s each on 16 vCPUs (Intel Xeon).", "BoltzTraP2, band interpolation and Boltzmann transport (10 atoms, 2 bands, 655 irreducible k-points): 32 s on 4 vCPUs (Intel Xeon).", "Together these used 5.8 vCPU-minutes."]}}